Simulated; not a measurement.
{"material": "amorphous SiO₂/largely crystalline HfO₂ with an oxide layer of 50% Cs and 50% Hg", "family": "dipole layers between amorphous silica and largely crystalline hafnia", "design": {"dopant": "Hg", "codopant": "Cs", "share": 50}, "added_cations_1e14_per_cm2": {"Cs": 3.63, "Hg": 3.63}, "method": "Learned potentials made this structure. NEP89 quenched the two films, and PET-MAD relaxed them, and then, with every mass set to 25 u, melted the middle of the stack at 5000 K, held it at 3200 K for 4.5 ps, cooled it to 1400 K in 9 ps and then to 100 K, and relaxed it. r²SCAN at 500 eV (PAW, Γ point, dipole correction) then relaxed it for up to 12 steps, towards 0.12 eV/Å. Atoms tagged 0 stayed where the potentials put them, and those tagged 2 moved as one body. The undoped stacks' and crystalline oxides' values were calculated beforehand in the DFT code, with the same PAW files. A threshold shift is the vacuum step of a blank, which is the same stack with a layer of HfO₂, less this stack's.", "check_against_measurements": "This method missed its check: for six elements, differences between mean shifts were 0.32 V off, where 0.25 was allowed and predicting no change gives 0.44. That supports a large change's direction, and not its size. The other quantities are unchecked. No measured shift was compared for Cs. No measured shift was compared for Hg.", "limits": "There is no silicon channel, gate metal or fixed charge, and the layer was put at the interface by hand. The potentials have no explicit long-range electrostatics. PET-MAD's energies favour large dipoles more than r²SCAN's do, so it probably exaggerates differences between layers. The slab's free faces can set its gap. The melt's height is fixed by an assumed volume for each oxide, which the added thickness mostly repeats.", "note": "This is one small glass. Its step scatters from glass to glass by 0.6 to 1.2 V, depending on the layer, so only the mean of many is a prediction. A state's shares are as the DFT code divides it among the atoms, and another division would give other shares.", "zero_of_the_shifts": "The blank only adds HfO₂ to HfO₂, which should shift nothing, yet its vacuum step lies 0.26 ± 0.05 V from that of the stack with no layer, for an unknown cause. So the zero of these shifts is unsure by about that much, and those from the blank were mostly more negative than the measured ones.", "threshold_shift_of_all_cells_V": {"mean": -1.656, "standard_error": 0.107, "cells": 99, "mean_from_the_stack_with_no_layer": -1.392}, "left_out_of_the_mean_because": "the gap was under 0.2 eV", "r2SCAN": {"vacuum_step_hafnia_less_silica_eV": 1.655, "slab_gap_eV": 0.172, "highest_filled_state_shares": {"O": 0.95, "Si": 0.0, "Hf": 0.04, "Cs": 0.0, "Hg": 0.0}, "lowest_empty_state_shares": {"O": 0.51, "Si": 0.0, "Hf": 0.03, "Cs": 0.01, "Hg": 0.45}, "threshold_shift_V": -3.316, "largest_force_left_eV_per_angstrom": 1.019, "dopants": {"Cs": {"effective_coordination_number": 5.48, "oxygen_bond_angstrom": 3.105, "share_of_its_oxygens_on_Si": 0.48, "share_of_its_oxygens_on_Hf": 0.52}, "Hg": {"effective_coordination_number": 2.39, "oxygen_bond_angstrom": 2.12, "share_of_its_oxygens_on_Si": 0.12, "share_of_its_oxygens_on_Hf": 0.88}}, "Si_O_Si_bridges": 48, "oxygens_on_one_Si": 1, "O_O_bonds": 0}, "structure_from_the_learned_potentials": {"cell_angstrom": [10.5, 10.5, 30.0], "elements": "O O O O O O Si O O O O Si O Si O O O O O O Si Si O O O Si O O Si Si O O Si O O O Si Si O O O Si O Si O Si O O O O O Si Si Si O O Si Si O Si O Si O Si O O O Si O O O Si O Hf Hf O O Hf O Hf Hf O O Hf O O Hf O O O O O Hf Hf Hf O O O O O O Hf O Hf O O O Hf O Hf O Hf Hf Hf O O Hf O O O O O O Hf O O O O O O O O Hf O O O Hf Hf O O Hf Hf O O O Cs Cs Cs Hg Cs O O O Hg Hg O O Hg", "tags": "01110010100100101010101110010100001011001011010001100111001001001101110112221122112222222111111122212222122211122111112121111222112112212122211111111111111111", "positions_angstrom": [[5.513, 0.102, 5.661], [9.742, 0.612, 9.944], [0.11, 6.284, 12.264], [6.265, 7.118, 10.431], [1.048, 9.253, 6.424], [4.401, 6.578, 8.549], [4.314, 3.509, 9.778], [0.268, 1.223, 5.62], [5.682, 1.102, 12.663], [9.171, 1.807, 7.606], [7.974, 6.078, 5.492], [4.312, 1.901, 12.335], [6.774, 4.021, 6.47], [9.333, 6.546, 8.233], [10.264, 8.773, 11.587], [2.059, 8.61, 8.738], [8.178, 9.08, 10.531], [5.366, 3.629, 8.552], [9.488, 6.65, 9.863], [2.837, 3.448, 9.111], [5.114, 7.695, 9.46], [8.251, 4.642, 6.27], [4.456, 4.747, 10.848], [8.204, 7.089, 12.148], [4.273, 3.342, 13.08], [6.03, 10.327, 8.675], [4.247, 4.987, 6.507], [6.279, 0.333, 10.19], [10.263, 1.562, 8.758], [2.524, 8.742, 10.253], [8.074, 7.434, 7.679], [4.642, 2.486, 6.252], [9.298, 1.867, 5.986], [9.106, 3.44, 5.548], [0.206, 0.526, 12.317], [2.879, 0.58, 6.16], [6.637, 0.135, 11.771], [1.592, 6.023, 11.658], [4.71, 0.629, 8.134], [7.489, 8.835, 5.565], [2.996, 1.016, 12.754], [4.408, 0.924, 6.544], [2.03, 7.468, 11.119], [1.671, 0.893, 11.774], [7.22, 0.104, 7.621], [4.212, 4.869, 12.479], [5.75, 8.758, 8.438], [9.016, 5.047, 7.659], [2.831, 7.26, 6.604], [1.623, 2.411, 11.195], [2.113, 10.197, 10.768], [1.318, 0.357, 6.54], [1.547, 7.996, 7.331], [1.492, 3.465, 9.989], [2.684, 5.465, 12.705], [1.345, 4.981, 10.472], [7.268, 7.373, 6.245], [4.265, 6.544, 6.927], [6.317, 9.1, 12.281], [5.257, 3.793, 6.939], [1.049, 0.831, 8.077], [7.188, 8.083, 11.35], [5.643, 7.14, 6.285], [7.098, 10.354, 6.009], [4.425, 2.201, 10.731], [4.122, 8.576, 10.379], [0.276, 7.023, 7.613], [9.459, 10.237, 11.313], [5.305, 5.802, 13.15], [0.141, 3.063, 9.235], [8.124, 0.929, 5.348], [9.645, 7.284, 11.384], [2.255, 4.587, 20.93], [0.464, 1.859, 24.222], [0.465, 7.114, 24.22], [5.718, 3.012, 24.643], [4.281, 6.012, 19.503], [3.437, 9.424, 17.619], [9.219, 8.264, 24.644], [9.216, 9.699, 23.116], [0.437, 7.571, 18.234], [0.374, 2.05, 19.69], [2.21, 8.262, 24.646], [7.464, 7.115, 24.225], [7.464, 0.61, 22.635], [3.964, 0.61, 22.633], [2.215, 4.448, 23.123], [5.715, 8.263, 24.652], [9.215, 5.821, 24.593], [7.8, 0.357, 18.212], [5.142, 3.386, 18.347], [7.035, 8.502, 19.29], [7.471, 3.868, 20.084], [5.826, 7.2, 18.6], [8.496, 5.459, 17.435], [9.261, 10.018, 20.981], [7.468, 3.336, 22.828], [3.965, 5.861, 22.638], [0.468, 5.853, 22.64], [1.462, 7.028, 19.901], [0.466, 3.327, 22.831], [3.964, 7.112, 24.224], [5.712, 0.572, 24.59], [2.214, 9.697, 23.115], [4.921, 8.221, 17.044], [0.465, 8.577, 22.822], [2.218, 5.82, 24.594], [5.716, 4.452, 23.119], [9.292, 4.176, 20.901], [4.043, 3.871, 19.933], [2.364, 3.789, 18.365], [5.714, 9.7, 23.121], [9.219, 4.45, 23.122], [0.581, 4.027, 19.89], [5.708, 4.271, 21.016], [10.361, 5.253, 18.471], [6.351, 1.745, 17.999], [4.051, 8.504, 19.554], [2.213, 3.009, 24.651], [8.598, 4.753, 15.49], [3.965, 3.335, 22.834], [6.642, 6.289, 16.886], [3.039, 0.338, 16.226], [7.476, 10.298, 20.114], [10.49, 9.388, 18.794], [9.214, 0.569, 24.588], [3.966, 8.583, 22.835], [0.464, 0.603, 22.637], [5.7, 9.964, 21.071], [9.385, 7.212, 17.055], [7.464, 5.862, 22.64], [6.931, 1.884, 20.057], [3.935, 0.186, 20.387], [9.215, 3.011, 24.648], [5.713, 5.821, 24.593], [6.349, 1.583, 15.954], [7.465, 1.866, 24.218], [3.168, 7.141, 20.705], [7.464, 8.584, 22.834], [2.214, 0.567, 24.587], [3.964, 1.862, 24.219], [0.62, 0.122, 20.23], [3.521, 2.071, 20.412], [2.239, 9.622, 21.103], [2.326, 0.115, 18.927], [10.096, 1.288, 16.879], [8.068, 4.012, 11.87], [2.316, 8.72, 14.235], [7.372, 3.206, 15.488], [7.43, 9.144, 15.803], [8.191, 0.503, 12.122], [4.918, 0.387, 18.508], [7.971, 3.41, 18.113], [2.877, 2.047, 17.335], [5.383, 5.928, 15.278], [7.329, 5.722, 19.174], [1.988, 8.053, 17.11], [3.295, 5.189, 16.816]]}, "structure_after_r2SCAN": {"cell_angstrom": [10.5, 10.5, 30.0], "elements": "O O O O O O Si O O O O Si O Si O O O O O O Si Si O O O Si O O Si Si O O Si O O O Si Si O O O Si O Si O Si O O O O O Si Si Si O O Si Si O Si O Si O Si O O O Si O O O Si O Hf Hf O O Hf O Hf Hf O O Hf O O Hf O O O O O Hf Hf Hf O O O O O O Hf O Hf O O O Hf O Hf O Hf Hf Hf O O Hf O O O O O O Hf O O O O O O O O Hf O O O Hf Hf O O Hf Hf O O O Cs Cs Cs Hg Cs O O O Hg Hg O O Hg", "tags": "01110010100100101010101110010100001011001011010001100111001001001101110112221122112222222111111122212222122211122111112121111222112112212122211111111111111111", "positions_angstrom": [[5.513, 0.102, 5.661], [9.747, 0.602, 9.94], [0.132, 6.304, 12.268], [6.267, 7.111, 10.428], [1.048, 9.253, 6.424], [4.401, 6.578, 8.549], [4.322, 3.513, 9.789], [0.268, 1.223, 5.62], [5.694, 1.096, 12.659], [9.171, 1.807, 7.606], [7.974, 6.078, 5.492], [4.325, 1.883, 12.327], [6.774, 4.021, 6.47], [9.333, 6.546, 8.233], [10.28, 8.768, 11.597], [2.059, 8.61, 8.738], [8.209, 9.038, 10.531], [5.366, 3.629, 8.552], [9.506, 6.647, 9.858], [2.837, 3.448, 9.111], [5.12, 7.694, 9.462], [8.251, 4.642, 6.27], [4.455, 4.738, 10.881], [8.213, 7.079, 12.168], [4.267, 3.31, 13.096], [6.03, 10.327, 8.675], [4.247, 4.987, 6.507], [6.293, 0.305, 10.193], [10.263, 1.562, 8.758], [2.533, 8.738, 10.246], [8.074, 7.434, 7.679], [4.642, 2.486, 6.252], [9.298, 1.867, 5.986], [9.106, 3.44, 5.548], [0.198, 0.546, 12.318], [2.879, 0.58, 6.16], [6.642, 0.118, 11.781], [1.597, 6.014, 11.639], [4.71, 0.629, 8.134], [7.489, 8.835, 5.565], [3.006, 1.001, 12.756], [4.408, 0.924, 6.544], [2.057, 7.438, 11.08], [1.678, 0.874, 11.788], [7.22, 0.104, 7.621], [4.202, 4.834, 12.51], [5.75, 8.758, 8.438], [9.016, 5.047, 7.659], [2.831, 7.26, 6.604], [1.621, 2.399, 11.204], [2.108, 10.181, 10.78], [1.318, 0.357, 6.54], [1.547, 7.996, 7.331], [1.499, 3.446, 9.985], [2.662, 5.42, 12.693], [1.315, 4.949, 10.484], [7.268, 7.373, 6.245], [4.265, 6.544, 6.927], [6.317, 9.08, 12.264], [5.257, 3.793, 6.939], [1.049, 0.831, 8.077], [7.197, 8.059, 11.354], [5.643, 7.14, 6.285], [7.098, 10.354, 6.009], [4.415, 2.188, 10.725], [4.13, 8.584, 10.378], [0.276, 7.023, 7.613], [9.469, 10.217, 11.309], [5.182, 5.812, 13.306], [0.148, 3.055, 9.232], [8.124, 0.929, 5.348], [9.639, 7.282, 11.378], [2.887, 3.367, 20.755], [1.13, 0.651, 24.035], [1.131, 5.906, 24.033], [6.383, 1.804, 24.456], [4.897, 4.847, 19.416], [4.145, 8.355, 17.471], [9.884, 7.055, 24.458], [9.882, 8.491, 22.929], [1.022, 6.424, 18.054], [1.072, 0.882, 19.508], [2.876, 7.053, 24.459], [8.13, 5.907, 24.038], [8.13, -0.598, 22.448], [4.63, -0.599, 22.446], [2.881, 3.24, 22.936], [6.381, 7.055, 24.465], [9.881, 4.613, 24.406], [8.5, -0.725, 18.068], [5.71, 2.172, 18.199], [7.701, 7.378, 19.039], [8.112, 2.71, 19.952], [6.476, 6.025, 18.535], [9.107, 4.238, 17.273], [9.946, 8.837, 20.768], [8.134, 2.128, 22.642], [4.631, 4.653, 22.451], [1.134, 4.644, 22.453], [2.138, 5.813, 19.634], [1.132, 2.118, 22.644], [4.63, 5.904, 24.037], [6.378, -0.636, 24.403], [2.88, 8.489, 22.928], [5.475, 6.878, 16.888], [1.131, 7.368, 22.635], [2.884, 4.611, 24.408], [6.382, 3.244, 22.932], [9.936, 2.994, 20.725], [4.674, 2.674, 19.843], [3.042, 2.787, 18.186], [6.38, 8.492, 22.934], [9.884, 3.242, 22.935], [1.199, 2.86, 19.752], [6.36, 3.118, 20.83], [10.938, 4.008, 18.263], [6.983, 0.607, 17.871], [4.744, 7.307, 19.391], [2.879, 1.8, 24.464], [9.151, 3.585, 15.268], [4.631, 2.127, 22.647], [7.048, 4.852, 16.775], [3.732, -0.726, 16.098], [8.15, 9.155, 19.961], [11.153, 8.225, 18.58], [9.88, -0.639, 24.402], [4.632, 7.375, 22.648], [1.13, -0.606, 22.45], [6.375, 8.769, 20.876], [9.959, 6.019, 16.896], [8.13, 4.654, 22.454], [7.536, 0.747, 19.916], [4.605, -1.041, 20.263], [9.881, 1.803, 24.461], [6.379, 4.613, 24.406], [6.935, 0.399, 15.829], [8.131, 0.658, 24.031], [3.77, 6.042, 20.604], [8.13, 7.375, 22.647], [2.879, -0.641, 24.4], [4.63, 0.654, 24.032], [1.286, -1.049, 20.079], [4.131, 0.837, 20.161], [2.907, 8.334, 20.904], [2.987, -1.142, 18.753], [10.75, 0.346, 16.776], [9.144, 3.612, 12.43], [2.744, 8.332, 14.04], [7.937, 2.008, 15.323], [8.097, 8.097, 15.816], [8.202, 0.47, 12.114], [5.592, -0.857, 18.325], [8.574, 2.242, 17.95], [3.593, 1.009, 17.205], [6.029, 5.22, 15.135], [7.987, 4.578, 18.989], [2.642, 6.828, 16.896], [3.574, 4.786, 17.241]]}, "run_times": ["melt and quench of 2 cells with the learned potential PET-MAD, 64 runs (158 atoms): 2,548 to 8,130 s each on 4 vCPUs (AMD EPYC, Intel Xeon).", "r²SCAN relaxation, 119 runs (158 atoms): 164 to 1,508 s each on 16 vCPUs (AMD EPYC, Intel Xeon).", "HSE06 single point, 3 runs (158 atoms): 474 to 675 s each on 16 vCPUs (AMD EPYC)."]}